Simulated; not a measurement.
{"formula": "Ti3NbSn2", "space_group": "Cmmm", "property": "optical response and colour of a metal", "method": {"name": "r²SCAN", "program": "dft", "known_error": "In our tests on 21 metals, its reflectance near 633 nm missed the measured one by 4 percentage points in the median, but by 19 to 28 in copper, TiN and AuAl₂, and in an earlier test by 38 in VN."}, "notes": ["The spectrum is that of independent particles, without local fields or spin–orbit coupling. The free electrons' damping isn't calculated, but taken as 0.1 eV. The transitions between bands are smeared by 0.1 eV, and their lifetimes, which would smooth peaks and dips, are left out.", "A reflectance is a flat surface's at normal incidence, and the colour is that of its mirror reflection in daylight. They and ε are means over polarisations. The film is free-standing and has that mean ε, and the sunlight is AM1.5G. The sphere is far smaller than the wavelength, and a value for a range is a mean over photon energy.", "These are the figures of the magnetic order that is given, and can change much with that order. The plasma energy and colour can be far off if the moments are false.", "The lowest plasmon is taken as the first energy at which ε₁ rises through zero with an ε₂ under 2, or under 5 if that zero is sharp. The strongest peak of energy loss can lie far higher. Over 8 eV ε₁ often grazes zero, so the plasmon can be many eV wide, and another zero could have counted. Its energy hasn't been tested against measurement."], "caution": "The crystal's structure or ground state is in some doubt; see the notes after the results.", "values": {"unscreened_plasma_energy_of_free_electrons_eV": 2.88, "least_unscreened_plasma_energy_over_polarisations_eV": 2.67, "polarisation_of_plasmon_and_onset": "along a", "lowest_plasmon_eV": 17.23, "interband_onset_eV": null, "reflectance_percent": {"450 nm": 48, "550 nm": 54, "633 nm": 56, "650 nm": 57}, "permittivity_at_633_nm": {"ε1": 0.11, "ε2": 23}, "interband_ε2": {"0.5 eV": 50, "0.75 eV": 40, "1 eV": 36, "1.25 eV": 30, "1.5 eV": 29, "2 eV": 22, "3 eV": 16, "5 eV": 11}, "colour_CIELAB": {"L*": 78, "a*": 0, "b*": 6, "C*": 6}, "sunlight_absorbed_by_an_opaque_piece_percent": 44, "daylight_through_a_10_nm_film_percent": 23, "width_of_hyperbolic_range_eV": 0.0, "absorption_of_a_small_sphere_in_water_um2_per_um3": {"400 to 700 nm": 14, "700 to 1350 nm": 4.3}, "mean_interband_ε2_from_800_to_2500_nm": 36}, "structure": {"cell": {"a": 4.402, "b": 13.434, "c": 3.728}, "sites": [["Ti", "2a", 0, 0, 0], ["Ti", "4i", 0, 0.3305, 0], ["Nb", "2c", 0.5, 0, 0.5], ["Sn", "4j", 0, 0.1562, 0.5]], "relaxed_in": "r²SCAN", "starting_structure": "a calculated one from the Alexandria database"}, "ground_state": {"method": "r²SCAN", "program": "dft", "energy_above_hull_meV_per_atom": 27, "magnetic_order": "ferromagnetic", "kind_of_order_is_decided_in_this_method": false}, "notes_on_the_results": {"notes": ["The free electrons' plasma energy is 2.88 eV (3.1 along a, 2.8 along b and 2.7 along c). The plasmon is given for light polarised along a, where the crystal conducts best. That polarisation's ε₁ first rises through zero at 0.65 eV, but with an ε₂ of 44 that is too damped to count as a plasmon. The lowest zero that is sharp, or has little loss, is the plasmon at 17.23 eV.", "For light polarised along a, the ε₂ of the transitions between bands is already over 1 at 0.3 eV, the lowest energy that is looked at, so no onset is given. A clear window, in which it stays under 1 just above the plasmon, is looked for only where the plasmon lies under 5 eV.", "At 633 nm, by axis, ε is 1.2 + 23i along a, −2.3 + 27i along b and 1.4 + 20i along c. Depending on the polarisation, it reflects 55% along a, 60% along b and 53% along c, a contrast of 7 points.", "The absorption of a small sphere of it in water has no strong, clear peak between 0.5 and 5 eV, but rises to 44 μm² per μm³ by 5 eV. The sphere's plasmon needs ε₁ near −3.5 and a small ε₂.", "From 3.64 eV to 5.51 eV, ε₁ is negative for one polarisation and positive for another, and that is the widest of several such stretches. But to count as hyperbolic it has to be larger in size than ε₂ in both, and no such range is 0.05 eV wide. Within that stretch it comes nearest at 4.86 eV, where ε is −1.6 + 13i along a, 1.4 + 11i along b and −0.83 + 11i along c.", "The remaining notes are on the crystal's structure and ground state.", "The crystal lies 27 meV per atom above another structure of this formula, one built by analogy with a form of Ti₃NbAl₂, in space group P-3m1.", "The magnetic order is undecided, since the lowest states are too close to rank with confidence. DFT often gives a metal weak moments that the real one lacks, so this one's may not be real."]}, "run_times": {"this_property": ["r²SCAN single point with independent-particle optics (6 atoms, 768 k-points, 53 empty bands, spin-polarised): 20 min on 4 vCPUs (AMD EPYC)."]}}